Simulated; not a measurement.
{"formula": "Co5Pt4", "space_group": "I4/mmm", "property": "relaxed structure and formation energy", "method": {"name": "r²SCAN", "program": "our DFT code", "known_error": "On magnetic metals in our tests, it missed measured formation enthalpies by 0.08 eV per atom and volumes by 2% on average. Its competing phases and elements may have used one too. Put on one zero, their energies agreed within 0.13 meV per atom in nine of ten, but about one magnetic run in fifty ended in another state."}, "notes": ["A learned potential took the relaxation's first steps, and DFT finished it. No distortion of lower symmetry was looked for, except any that an order of spins or orbitals brings, so the crystal may be unstable against one.", "The values with spin–orbit coupling rest on a further run, with no atom moved and the spins started along c. All the others leave it out. In our tests on six compounds, our DFT code and VASP differed by 0.01 eV per atom on average in the coupling's effect on the formation energy.", "The hull is built from a list of measured and predicted phases of these elements, in the same method. Most of those were relaxed by a learned potential and then loosely by DFT, which in a few left the potential's cell as it was.", "In our tests the cohesive energies of 22 transition metals missed by 0.4 eV per atom on average, and a compound carries its elements' errors in proportion.", "The states at the Fermi level are averaged over about 0.1 eV.", "A label such as Co1 counts that element's sites, in the structure's order.", "The formation energy is relative to ferromagnetic fcc Co (lower in r²SCAN than its usual form) and fcc Pt.", "Our list of phases has no other structure of this formula, so none was compared.", "r²SCAN puts the magnetic metals Cr, Fe and Co too low in energy beside many of their compounds, so one that has been made can seem unstable, most of all where that element is among its competing phases. In our tests, the formation energies of CoSb, Co₂P, Zr₂Co, HfCo₂, FeGe, FeSi and Cr₃Si lay about 0.1 to 0.2 eV per atom above measured ones, but those of Pt's alloys with Cr or Fe (CrPt₃, FePt, FePt₃ and Fe₃Pt) lay about as far below.", "r²SCAN can give a metal moments that are too large, or that the real one lacks, and can choose the wrong order."], "structure": {"cell": {"a": 7.86, "c": 3.794}, "sites": [["Co", "2a", 0, 0, 0], ["Co", "8h", 0.3431, 0.3431, 0], ["Pt", "8i", 0.3201, 0, 0]], "relaxed_in": "r²SCAN", "before_relaxation": {"source": "a calculated one from the Alexandria database", "space_group": "I4/mmm", "cell": {"a": 7.94, "c": 3.787}, "sites": [["Co", "2a", 0, 0, 0], ["Co", "8h", 0.3419, 0.3419, 0], ["Pt", "8i", 0.3195, 0, 0]]}}, "values": {"formation_energy_eV_per_atom": -0.111, "energy_above_hull_meV_per_atom": 22, "cohesive_energy_eV_per_atom": 5.26, "band_gap_eV": 0.0, "states_at_fermi_level_per_eV_per_atom": 0.78, "unenhanced_sommerfeld_coefficient_mJ_per_K2_per_mol_of_atoms": 1.83, "density_g_per_cm3": 15.23, "volume_Å3_per_atom": 13.02, "magnetic_order": "ferromagnetic", "kind_of_order_is_decided_in_this_method": true, "net_moment_μB_per_formula_unit": 11.56, "formation_energy_with_spin_orbit_eV_per_atom": -0.1, "band_gap_with_spin_orbit_eV": 0.0, "states_at_fermi_level_with_spin_orbit_per_eV_per_atom": 0.8, "dimensions_of_bonding": 3, "is_polar": false, "nearest_neighbours_Å": {"Co–Co": 2.47, "Co–Pt": 2.52}, "neighbours": {"Co1": "4 Pt at 2.52 Å and 8 Co at 2.58 Å [cuboctahedron]", "Co2": "6 Co (2 at 2.47, 2 at 2.58 and 2 at 2.81 Å) and 6 Pt (4 at 2.60 and 2 at 2.70 Å) [cuboctahedron]", "Pt": "7 Co (1 at 2.52, 4 at 2.60 and 2 at 2.70 Å) and 5 Pt (4 at 2.76 and 1 at 2.83 Å) [cuboctahedron]"}, "lowest_mixture_of_other_formulas": [{"formula": "Co3Pt", "space_group": "P6_3/mmc", "share_of_atoms": 0.533, "formation_energy_eV_per_atom": -0.117, "structure_is_from": "the Materials Project"}, {"formula": "CoPt2", "space_group": "I4/mmm", "share_of_atoms": 0.467, "formation_energy_eV_per_atom": -0.152, "structure_is_from": "Alexandria"}], "energy_above_that_mixture_meV_per_atom": 22}, "notes_on_the_results": {"notes": ["The relaxed crystal is itself among the listed phases, one from Alexandria."]}, "run_times": {"relaxation_and_ground_state": ["The learned potential PET-OMat, first guess at the structure, which DFT may not use (9 atoms): 13 s on 4 vCPUs (AMD EPYC).", "Our DFT code, r²SCAN single point, 7 runs (9 atoms): from 10 s (81 k-points, spin-polarised) to 85 s (375 k-points, spin-polarised, light settings) on 4 vCPUs (AMD EPYC), summing to 3.1 min.", "Our DFT code, r²SCAN single point, 9 runs (spin-polarised): from 11 s to 52 s (both of those: 18 atoms, 192 k-points, light settings) on 16 vCPUs (AMD EPYC), summing to 3.6 min.", "Our DFT code, r²SCAN relaxation, 5 runs (spin-polarised): from 14 s (9 atoms, 320 k-points, 7 steps) to 67 s (36 atoms, 5×5×5 k-mesh, 7 steps) on 16 vCPUs (AMD EPYC), summing to 2.6 min.", "Our DFT code, r²SCAN single point (9 atoms, 375 k-points, spin-polarised, light settings): 55 s on 4 vCPUs (AMD EPYC).", "Our DFT code, r²SCAN single point with band energies (9 atoms, 1,029 k-points, bands at 229 k-points, spin-polarised): 25 s on 16 vCPUs (AMD EPYC).", "Our DFT code, r²SCAN single point with density of states (9 atoms, 192 k-points, 1,536-point k-mesh for the density of states, spin-polarised): 19 s on 16 vCPUs (AMD EPYC).", "Our DFT code, r²SCAN+SOC single point with density of states (9 atoms, 192 k-points, 1,536-point k-mesh for the density of states): 1.9 min on 16 vCPUs (AMD EPYC).", "Together these used 2.6 vCPU-hours."]}}